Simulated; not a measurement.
{"formula": "Zr2PdPt", "space_group": "Amm2", "property": "optical response and colour of a metal", "method": {"name": "r²SCAN", "program": "dft", "known_error": "In our tests on 21 metals, its reflectance near 633 nm missed the measured one by 4 percentage points in the median, but by 19 to 28 in copper, TiN and AuAl₂, and in an earlier test by 38 in VN."}, "notes": ["The spectrum is that of independent particles, without local fields or spin–orbit coupling. The free electrons' damping isn't calculated, but taken as 0.1 eV. The transitions between bands are smeared by 0.1 eV, and their lifetimes, which would smooth peaks and dips, are left out.", "A reflectance is a flat surface's at normal incidence, and the colour is that of its mirror reflection in daylight. They and ε are means over polarisations. The film is free-standing and has that mean ε, and the sunlight is AM1.5G. The sphere is far smaller than the wavelength, and a value for a range is a mean over photon energy. The dip is the lowest clear local minimum from 390 to 750 nm, and its place is only rough.", "The lowest plasmon is taken as the first energy at which ε₁ rises through zero with an ε₂ under 2, or under 5 if that zero is sharp. The strongest peak of energy loss can lie far higher. Over 8 eV ε₁ often grazes zero, so the plasmon can be many eV wide, and another zero could have counted. Its energy hasn't been tested against measurement."], "structure": {"cell": {"a": 4.302, "b": 3.412, "c": 10.397}, "sites": [["Zr", "2a", 0, 0, 0], ["Zr", "2b", 0.5, 0, 0.281], ["Pd", "2a", 0, 0, 0.7311], ["Pt", "2b", 0.5, 0, 0.5494]], "relaxed_in": "r²SCAN", "starting_structure": "a calculated one from the Open Quantum Materials Database"}, "values": {"unscreened_plasma_energy_of_free_electrons_eV": 3.64, "least_unscreened_plasma_energy_over_polarisations_eV": 3.3, "polarisation_of_plasmon_and_onset": "along b", "lowest_plasmon_eV": 13.53, "interband_onset_eV": null, "reflectance_percent": {"450 nm": 46, "550 nm": 50, "633 nm": 55, "650 nm": 55}, "permittivity_at_633_nm": {"ε1": -1.4, "ε2": 19}, "dip_in_reflectance": {"wavelength_nm": 400, "reflectance_percent": 41}, "interband_ε2": {"0.5 eV": 61, "0.75 eV": 54, "1 eV": 41, "1.25 eV": 34, "1.5 eV": 28, "2 eV": 18, "3 eV": 11, "5 eV": 10}, "plasmonic_quality_−ε1/ε2_at_633_nm": 0.08, "colour_CIELAB": {"L*": 77, "a*": 1, "b*": 6, "C*": 6}, "sunlight_absorbed_by_an_opaque_piece_percent": 43, "daylight_through_a_10_nm_film_percent": 27, "width_of_hyperbolic_range_eV": 0.0, "absorption_of_a_small_sphere_in_water_um2_per_um3": {"400 to 700 nm": 16, "700 to 1350 nm": 5.0}, "mean_interband_ε2_from_800_to_2500_nm": 43}, "ground_state": {"method": "r²SCAN", "program": "dft", "energy_above_hull_meV_per_atom": 0, "magnetic_order": "none"}, "notes_on_the_results": {"notes": ["The free electrons' plasma energy is 3.64 eV (3.3 along a, 4.2 along b and 3.3 along c). The plasmon is given for light polarised along b, where the crystal conducts best. That polarisation's ε₁ first rises through zero at 3.18 eV, but with an ε₂ of 11 that is too damped to count as a plasmon. The lowest zero that is sharp, or has little loss, is the plasmon at 13.53 eV.", "Up to 8 eV, the mean ε₂ of the transitions between bands has a local peak of 14 at 4.0 eV. For light polarised along b, the ε₂ of the transitions between bands is already over 1 at 0.3 eV, the lowest energy that is looked at, so no onset is given. A clear window, in which it stays under 1 just above the plasmon, is looked for only where the plasmon lies under 5 eV.", "At 633 nm, by axis, ε is 3.7 + 19i along a, −6.5 + 21i along b and −1.5 + 17i along c. Depending on the polarisation, it reflects 50% along a, 61% along b and 53% along c, a contrast of 11 points.", "The absorption of a small sphere of it in water has no strong, clear peak between 0.5 and 5 eV, but rises to 50 μm² per μm³ by 5 eV. The sphere's plasmon needs ε₁ near −3.5 and a small ε₂.", "From 1.69 eV to 3.17 eV, ε₁ is negative for one polarisation and positive for another, and that is the widest of several such stretches. But to count as hyperbolic it has to be larger in size than ε₂ in both, and no such range is 0.05 eV wide. Within that stretch it comes nearest at 1.88 eV, where ε is 4.1 + 19i along a, −7.0 + 22i along b and −1.6 + 18i along c."]}, "run_times": {"this_property": ["r²SCAN single point with independent-particle optics (4 atoms, 756 k-points, 378-point k-mesh for the optics, 74 bands, k·p interpolation between the k-points): 54 s on 4 vCPUs (AMD EPYC)."]}}